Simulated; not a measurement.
{"film": "amorphous In₂O₃", "defect": "an oxygen vacancy", "method": "Plane-wave PAW DFT in VASP 6.6.1, with the potentials In_d, Ga_d_GW, Zn, O and H, at 450 eV, in a periodic amorphous cell of about 72 metal atoms, made self-consistent at the one k-point (¼, ¼, ¼). Each run begins with a rough one in PBEsol, which in a charged cell gives a BRMIX warning, as it starts from neutral atoms. Every run is a single point at a structure that r²SCAN relaxed in our DFT code, in a cell that a learned potential had quenched. A defect's structure is a minimum from a search about one site. It needn't be the lowest there, nor its charge the stable one. The cell has one defect for about 100 O, and a uniform background cancels any charge. Its O are matched to the perfect film's by the least movement, which also names any vacant site, and a distance from the defect is from the nearest of that site and its H. r²SCAN and LAK are meta-GGAs, and HSE06 is a screened hybrid. A shift is a core electron's binding energy, as XPS sees it, less its element's mean in the perfect cell. An initial-state shift has no hole, and is that of the depth of r²SCAN's 1s level, for the metals too. A shift with the hole comes from the cost in total energy of taking an electron from one atom's O 1s, In 3d, Ga 2p or Zn 2p shell and out of the cell, while the valence electrons relax, without spin, and the atoms and the other core electrons are held. That cost less the 1s level's depth is set against its mean over eight O, or two atoms of that metal, drawn at random from the perfect cell, and the difference is added to the initial-state shift. A defect's cell is aligned with the perfect one on the levels of the half of the atoms that lie furthest from the defect. The atoms described are any hydroxyl's O, the nearest metal to any H on metal and, where electrons are trapped, the nearby metal or pair of metals whose spheres gain most s electrons in r²SCAN. Beside an H, those must also match the metals that hold the electrons in our DFT code. If that leaves no O or no metal, the most changed one is added, which is that within 4 Å whose 1s level the defect moves most, up or down. In, Ga and Zn count as bonded to O within 2.65, 2.35 and 2.5 Å, and to H within 2.45, 2.2 and 2.25, and H to O within 1.3.", "film's_making": "The film is modelled by 7 cubic, periodic and stoichiometric cells of 180 atoms, with no surface and no hydrogen of their own. A learned potential cooled each from a melt, at 30 K/ps from 1,900 to 700 K, at no pressure. Most compositions were cooled more slowly, but those like this one then tend to crystallise. 5 more of this film's cells were dropped for beginning to crystallise. r²SCAN relaxed the cells to zero pressure, though a cube keeps a shear stress of about 1 GPa, and aged them: it put a vacancy (neutral, and +2) or a proton at each O, or a hydride beside each metal atom, relaxed, undid that and relaxed again, and kept any form that was over 0.04 eV lower with no O–O or metal–metal bond. A wider search can still find lower ones. A sputtered or ALD film isn't made so, and its structure may differ.", "known_errors": "An initial-state shift can have the wrong sign beside a defect: in our first 450 or so defects, r²SCAN's hole added 0.4 to 1.0 eV at a hydroxyl, and took 0.3 to 1.0 eV from a metal with trapped electrons, 0.2 ± 0.1 from a hydride's metal and 0.1 ± 0.2 from an O beside a vacancy. Beside a charged defect that was alone, with no free carriers, the shifts would be roughly 0.2 eV higher for each positive charge and lower for each negative one, which can be 100% of them, and that isn't added. The few drawn atoms leave the zero of the shifts with a hole unsure by about 0.04 eV, or 8% of a shift of 0.5 eV. In five defects' cells, a cutoff of 600 eV or four k-points moved r²SCAN's shifts by at most 0.01 eV, or 2% of their mean size. Between gases, such shifts were within about 5% of those of PySCF with all electrons, though each metal had only two or three gases. No larger cell was tried, and no second code has repeated a film.", "lab_check": "Against hydroxyls' measured O 1s shifts in eight crystalline hydroxides and oxyhydroxides, r²SCAN's were 14% (0.16 eV) off on average, mostly too small, which passes our bar of 25%. LAK's and HSE06's were 12% off. In amorphous InGaZnO₄, ZnGa₂O₄ and ZnAl₂O₄, seven separations of O 1s from a metal's line, less the same in that metal's own oxide, were 92% (0.23 eV) off in r²SCAN, which misses that bar, though the sources themselves scatter by 0.1 to 0.3 eV. The shifts of metal–metal bonds in GaSe and InSe had the right sign and were 33% too small, but are too few for a test. No shift at a vacancy or a hydride was checked.", "series": "XPS shifts: oxygen vacancies in amorphous In₂O₃", "cell": {"name": "cell 7, site 78", "atoms_with_no_defect": "In72 O108", "side_Å": 13.59, "film's_density_g/cm³": 6.77}, "charge": "+2", "metals_about_the_vacant_site_in_the_perfect_film": "In4", "atoms_within_4_Å_of_the_defect_or_described_below,_by_their_numbers_in_this_cell,_xyz_in_Å": "the vacant site: 0.00 0.00 0.00; O 96: 0.07 -0.34 -1.87; In 44: -0.93 -1.91 -1.00; In 68: 1.48 0.60 1.90; In 3: 1.68 0.91 -1.64; O 153: -0.40 0.10 2.65; O 126: -0.47 -2.47 1.03; In 21: -2.16 -0.25 1.64; O 159: 2.27 1.53 0.17; O 119: -2.80 -1.00 -0.17; O 72: 0.44 2.76 1.73; O 140: -2.81 1.68 0.94; O 160: 0.63 2.37 -2.63; O 108: 3.13 -0.78 1.62; O 133: -2.45 1.25 -2.41; In 19: -0.71 0.81 -3.50; O 74: 0.50 -3.58 -1.27; In 67: -3.69 0.90 -0.86", "atoms": [{"line": "O 1s of atom 159", "is": "the most changed O within 4 Å", "neighbours_(and_how_many_O_each_metal_has)": "In at 2.00 Å (4 O), In at 2.13 Å (6 O), In at 2.14 Å (6 O)", "from_the_defect_Å": 2.74, "in_the_perfect_film": "In at 2.03 Å (5 O), In at 2.07 Å (6 O), In at 2.17 Å (6 O)", "moved_from_there_Å": 0.29, "initial-state_shift_in_r²SCAN_eV": 0.31, "of_which_the_change_from_the_perfect_film_eV": 0.59, "shift_with_the_hole_eV": {"r²SCAN": 0.28, "LAK": 0.29, "HSE06": 0.31}}, {"line": "In 3d of atom 68", "is": "the most changed metal within 4 Å", "neighbours": "O at 2.09, 2.13, 2.13, 2.16, 2.41 and 2.62 Å; nearest metal In at 3.06 Å", "from_the_defect_Å": 2.49, "in_the_perfect_film": "O at 2.14, 2.17, 2.18, 2.18, 2.20 and 2.38 Å; nearest metal In at 3.11 Å", "moved_from_there_Å": 0.34, "initial-state_shift_in_r²SCAN_eV": 0.51, "of_which_the_change_from_the_perfect_film_eV": 0.54, "shift_with_the_hole_eV": {"r²SCAN": 0.4, "LAK": 0.43, "HSE06": 0.4}}], "other_atoms_within_4_Å": {"columns": "the atom (and its neighbours), its distance from the defect in Å, its initial-state shift in r²SCAN, and the change in that from the perfect film, in eV", "rows": ["O 96 (In3, was In4) 1.90 0.06 -0.10", "In 44 (5 O, was 6 O) 2.34 0.03 -0.09", "In 3 (4 O, was 5 O) 2.51 0.03 0.32", "O 153 (In4) 2.68 0.76 0.32", "O 126 (In4, was In3) 2.72 0.14 0.49", "In 21 (5 O, was 6 O) 2.72 0.36 0.17", "O 119 (In4) 2.98 0.50 0.39", "O 72 (In4) 3.28 0.06 0.21", "O 140 (In4) 3.41 0.51 0.26", "O 160 (In3) 3.60 -0.23 -0.14", "O 108 (In4) 3.61 0.04 -0.02", "O 133 (In3) 3.65 -0.11 -0.07", "In 19 (6 O) 3.66 -0.13 0.11", "O 74 (In4) 3.84 0.25 -0.05", "In 67 (5 O) 3.89 0.14 0.04"]}, "initial-state_shifts_in_r²SCAN_of_the_cell's_107_O": {"mean_change_from_the_perfect_film_of_the_11_within_4_Å_eV": 0.17, "greatest_eV": {"here": 0.76, "at_the_same_sites_in_the_perfect_film": 0.82}, "number_over_+0.8_eV": {"here": 0, "at_the_same_sites_in_the_perfect_film": 1}}, "rough_addition_to_the_shifts_beside_the_defect_if_it_were_alone,_with_no_background_or_free_carriers,_as_a_point_charge_in_the_film's_calculated_static_permittivity_eV": 0.31, "mean_seconds_for_one_hole_on_16_vCPUs,_with_the_last_two_starting_from_r²SCAN's_orbitals": {"the start in PBEsol": 253, "r²SCAN": 356, "LAK": 510, "HSE06": 2350}, "run_times": ["r²SCAN ground state, with core levels and field gradients, in VASP, 2 runs (179 to 180 atoms): 506 to 710 s each on 16 vCPUs (AMD EPYC, Intel Xeon).", "single points with a core hole in r²SCAN, then LAK, then HSE06, in VASP, 2 runs (179 atoms): 2,970 to 3,973 s each on 16 vCPUs (AMD EPYC, Intel Xeon).", "LAK ground state, with core levels and field gradients, in VASP (179 atoms): 590 s on 16 vCPUs (Intel Xeon).", "HSE06 ground state, with core levels and field gradients, in VASP (179 atoms): 2,726 s on 16 vCPUs (AMD EPYC)."]}